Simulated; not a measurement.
{"material": "amorphous SiO₂/largely crystalline HfO₂ with an oxide layer of 75% Cs and 25% Pb", "family": "dipole layers between amorphous silica and largely crystalline hafnia", "design": {"dopant": "Cs", "codopant": "Pb", "share": 25}, "added_cations_1e14_per_cm2": {"Cs": 5.44, "Pb": 1.81}, "method": "Learned potentials made this structure. NEP89 quenched the two films, and PET-MAD relaxed them, and then, with every mass set to 25 u, melted the middle of the stack at 5000 K, held it at 3200 K for 4.5 ps, cooled it to 1400 K in 9 ps and then to 100 K, and relaxed it. r²SCAN at 500 eV (PAW, Γ point, dipole correction) then relaxed it for up to 12 steps, towards 0.12 eV/Å. Atoms tagged 0 stayed where the potentials put them, and those tagged 2 moved as one body. The undoped stacks' and crystalline oxides' values were calculated beforehand in the DFT code, with the same PAW files. A threshold shift is the vacuum step of a blank, which is the same stack with a layer of HfO₂, less this stack's.", "check_against_measurements": "This method missed its check: for six elements, differences between mean shifts were 0.32 V off, where 0.25 was allowed and predicting no change gives 0.44. That supports a large change's direction, and not its size. The other quantities are unchecked. No measured shift was compared for Cs. No measured shift was compared for Pb.", "limits": "There is no silicon channel, gate metal or fixed charge, and the layer was put at the interface by hand. The potentials have no explicit long-range electrostatics. PET-MAD's energies favour large dipoles more than r²SCAN's do, so it probably exaggerates differences between layers. The slab's free faces can set its gap. The melt's height is fixed by an assumed volume for each oxide, which the added thickness mostly repeats.", "note": "This is one small glass. Its step scatters from glass to glass by 0.6 to 1.2 V, depending on the layer, so only the mean of many is a prediction. A state's shares are as the DFT code divides it among the atoms, and another division would give other shares.", "zero_of_the_shifts": "The blank only adds HfO₂ to HfO₂, which should shift nothing, yet its vacuum step lies 0.26 ± 0.05 V from that of the stack with no layer, for an unknown cause. So the zero of these shifts is unsure by about that much, and those from the blank were mostly more negative than the measured ones.", "threshold_shift_of_all_cells_V": {"mean": -2.036, "standard_error": 0.105, "cells": 127, "mean_from_the_stack_with_no_layer": -1.767}, "r2SCAN": {"vacuum_step_hafnia_less_silica_eV": -0.739, "slab_gap_eV": 3.359, "highest_filled_state_shares": {"Si": 0.06, "O": 0.92, "Hf": 0.0, "Cs": 0.02, "Pb": 0.0}, "lowest_empty_state_shares": {"Si": 0.0, "O": 0.47, "Hf": 0.52, "Cs": 0.0, "Pb": 0.0}, "threshold_shift_V": -0.955, "largest_force_left_eV_per_angstrom": 0.083, "dopants": {"Cs": {"effective_coordination_number": 5.09, "oxygen_bond_angstrom": 3.123, "share_of_its_oxygens_on_Si": 0.56, "share_of_its_oxygens_on_Hf": 0.44}, "Pb": {"effective_coordination_number": 3.52, "oxygen_bond_angstrom": 2.338, "share_of_its_oxygens_on_Si": 0.25, "share_of_its_oxygens_on_Hf": 0.88}}, "Si_O_Si_bridges": 46, "oxygens_on_one_Si": 4, "O_O_bonds": 0}, "structure_from_the_learned_potentials": {"cell_angstrom": [10.5, 10.5, 30.0], "elements": "Si O O O O O Si O O O O O Si Si O Si O O O Si O O O Si O Si Si Si O O Si Si O Si Si Si O O O Si Si O Si O O Si O O O O O Si O Si O O O O Si O Si O Si O O O O O O O O O O O O O O O Hf Hf O O O O O Hf Hf Hf Hf O O O O O O O Hf O Hf Hf O Hf O Hf Hf O O O O O Hf O O O O O O Hf O O O Hf O O Hf Hf O Hf O O Hf O Hf Hf O Hf O O O O O O Hf Hf O Cs Pb O Cs O Cs Pb O Cs Cs O Cs", "tags": "1101111100111111100001001000011101100010000010000010101010100010111001111112221212212121112122112122222122211121121221121211111222122122111222111111111111111", "positions_angstrom": [[10.427, 2.99, 11.214], [8.235, 3.905, 13.903], [5.498, 1.942, 7.609], [5.848, 8.068, 11.714], [5.865, 3.599, 13.0], [3.723, 7.921, 9.752], [2.605, 6.827, 9.264], [5.258, 7.321, 19.903], [8.62, 5.064, 6.509], [3.021, 6.167, 7.815], [3.335, 1.561, 12.31], [7.277, 3.793, 10.693], [5.001, 8.633, 10.421], [6.524, 2.826, 11.745], [3.11, 6.917, 12.824], [6.67, 4.489, 14.106], [5.063, 5.722, 11.329], [2.45, 4.68, 5.606], [6.457, 4.384, 7.838], [3.416, 8.642, 6.07], [3.221, 0.674, 7.249], [8.311, 5.728, 9.037], [1.993, 8.897, 6.866], [6.089, 3.212, 6.787], [6.264, 4.295, 15.615], [8.752, 9.887, 7.131], [2.376, 6.126, 6.3], [6.188, 8.374, 7.621], [5.011, 3.895, 5.783], [3.452, 1.502, 9.622], [3.452, 5.731, 11.857], [4.168, 1.138, 11.011], [9.232, 0.253, 5.832], [8.288, 5.033, 10.494], [8.618, 2.322, 13.533], [0.744, 7.982, 7.393], [3.233, 3.182, 7.602], [9.786, 8.64, 7.304], [1.159, 7.575, 8.938], [7.53, 5.58, 7.625], [8.826, 3.444, 6.41], [0.48, 1.343, 7.449], [0.002, 1.269, 5.89], [3.533, 9.895, 5.04], [2.551, 5.751, 10.445], [3.462, 3.5, 6.002], [7.404, 2.807, 5.939], [4.726, 8.61, 7.003], [8.807, 0.345, 8.45], [3.287, 2.171, 5.096], [7.766, 6.246, 11.456], [3.953, 1.818, 8.151], [1.496, 3.096, 11.313], [2.821, 0.724, 5.643], [3.368, 4.249, 12.483], [9.991, 2.781, 5.482], [5.538, 1.954, 10.867], [9.069, 2.975, 7.952], [6.253, 6.519, 12.06], [6.768, 6.92, 7.203], [9.789, 1.638, 8.509], [0.836, 6.633, 6.462], [2.422, 2.958, 12.67], [7.237, 9.408, 6.957], [4.513, 10.059, 11.017], [10.105, 1.884, 10.053], [9.745, 4.45, 10.905], [3.229, 7.18, 5.389], [1.272, 0.677, 5.128], [8.611, 1.379, 14.817], [6.47, 6.061, 13.624], [6.127, 8.688, 9.224], [3.676, 5.302, 21.3], [8.611, 5.429, 21.362], [8.918, 1.823, 21.362], [10.131, 5.341, 24.911], [2.074, 5.347, 24.95], [7.642, 3.599, 23.142], [5.814, 0.281, 17.639], [0.926, 0.092, 24.531], [7.941, 7.285, 19.662], [10.168, 3.591, 22.954], [2.075, 8.841, 24.95], [7.899, 8.97, 13.942], [4.875, 5.353, 24.892], [2.424, 1.56, 19.259], [3.506, 8.846, 23.416], [10.012, 3.681, 20.757], [6.672, 6.387, 20.883], [3.688, 8.998, 21.328], [4.877, 1.852, 24.894], [1.732, 1.585, 17.545], [10.168, 7.093, 22.954], [4.917, 7.098, 22.934], [3.474, 3.322, 19.154], [6.219, 2.264, 18.199], [8.759, 5.349, 23.438], [1.515, 10.169, 19.876], [8.758, 1.849, 23.438], [0.926, 7.094, 24.533], [7.644, 7.101, 23.143], [6.167, 0.101, 24.526], [4.876, 8.85, 24.89], [9.805, 7.038, 20.59], [0.927, 3.593, 24.533], [2.388, 0.093, 23.132], [4.916, 3.596, 22.938], [9.255, 9.06, 16.578], [9.233, 0.162, 19.39], [6.697, 8.929, 17.221], [6.168, 3.6, 24.525], [8.869, 3.269, 19.178], [9.406, 8.89, 21.387], [7.316, 5.351, 24.955], [3.626, 1.695, 21.287], [2.39, 3.596, 23.136], [10.131, 8.849, 24.91], [10.43, 0.234, 20.901], [6.101, 1.909, 20.863], [2.078, 1.842, 24.95], [4.135, 0.31, 18.912], [6.168, 7.101, 24.522], [0.834, 2.183, 20.485], [2.59, 7.276, 18.795], [3.434, 7.172, 20.497], [7.81, 10.028, 15.479], [5.833, 0.349, 15.676], [3.507, 1.846, 23.418], [7.318, 1.852, 24.96], [7.64, 0.102, 23.144], [4.689, 3.508, 20.671], [7.316, 8.852, 24.956], [3.506, 5.348, 23.418], [4.966, 0.142, 20.796], [2.387, 7.096, 23.131], [8.758, 8.852, 23.437], [10.208, 7.981, 18.875], [0.476, 5.386, 20.321], [7.874, 0.657, 17.542], [4.915, 0.099, 22.937], [10.136, 1.843, 24.907], [10.166, 0.089, 22.951], [8.409, 9.071, 18.371], [7.701, 1.614, 19.609], [7.525, 1.758, 12.44], [3.77, 9.33, 14.019], [1.421, 9.036, 17.892], [6.203, 4.702, 20.15], [9.87, 6.869, 14.037], [6.621, 10.181, 19.652], [1.156, 4.616, 17.521], [7.911, 2.991, 16.803], [1.773, 2.857, 14.074], [3.819, 2.608, 15.83], [8.599, 9.607, 11.273], [9.932, 2.362, 12.613], [5.12, 6.486, 17.095]]}, "structure_after_r2SCAN": {"cell_angstrom": [10.5, 10.5, 30.0], "elements": "Si O O O O O Si O O O O O Si Si O Si O O O Si O O O Si O Si Si Si O O Si Si O Si Si Si O O O Si Si O Si O O Si O O O O O Si O Si O O O O Si O Si O Si O O O O O O O O O O O O O O O Hf Hf O O O O O Hf Hf Hf Hf O O O O O O O Hf O Hf Hf O Hf O Hf Hf O O O O O Hf O O O O O O Hf O O O Hf O O Hf Hf O Hf O O Hf O Hf Hf O Hf O O O O O O Hf Hf O Cs Pb O Cs O Cs Pb O Cs Cs O Cs", "tags": "1101111100111111100001001000011101100010000010000010101010100010111001111112221212212121112122112122222122211121121221121211111222122122111222111111111111111", "positions_angstrom": [[10.554, 2.996, 11.16], [8.431, 4.022, 13.834], [5.498, 1.942, 7.609], [5.979, 8.025, 11.669], [6.007, 3.63, 13.092], [3.764, 7.926, 9.744], [2.636, 6.837, 9.268], [6.118, 7.852, 20.298], [8.62, 5.064, 6.509], [3.021, 6.167, 7.815], [3.42, 1.562, 12.331], [7.424, 3.72, 10.769], [5.05, 8.61, 10.433], [6.66, 2.799, 11.866], [3.444, 6.933, 12.768], [6.866, 4.554, 14.144], [5.226, 5.659, 11.217], [2.45, 4.68, 5.606], [6.457, 4.384, 7.838], [3.416, 8.642, 6.07], [3.221, 0.674, 7.249], [8.316, 5.689, 9.033], [1.993, 8.897, 6.866], [6.089, 3.212, 6.787], [6.611, 4.397, 15.69], [8.752, 9.887, 7.131], [2.376, 6.126, 6.3], [6.188, 8.374, 7.621], [5.011, 3.895, 5.783], [3.604, 1.496, 9.655], [3.628, 5.713, 11.802], [4.281, 1.112, 11.064], [9.232, 0.253, 5.832], [8.39, 4.989, 10.49], [8.832, 2.424, 13.587], [0.744, 7.982, 7.393], [3.233, 3.182, 7.602], [9.786, 8.64, 7.304], [1.185, 7.579, 8.938], [7.53, 5.58, 7.625], [8.826, 3.444, 6.41], [0.48, 1.343, 7.449], [0.002, 1.269, 5.89], [3.533, 9.895, 5.04], [2.635, 5.762, 10.451], [3.462, 3.5, 6.002], [7.404, 2.807, 5.939], [4.726, 8.61, 7.003], [8.807, 0.345, 8.45], [3.287, 2.171, 5.096], [7.898, 6.206, 11.459], [3.953, 1.818, 8.151], [1.626, 3.076, 11.25], [2.821, 0.724, 5.643], [3.516, 4.233, 12.419], [9.991, 2.781, 5.482], [5.692, 1.873, 11.017], [9.069, 2.975, 7.952], [6.368, 6.469, 12.01], [6.768, 6.92, 7.203], [9.789, 1.638, 8.509], [0.836, 6.633, 6.462], [2.523, 2.976, 12.635], [7.237, 9.408, 6.957], [4.585, 10.022, 11.068], [10.178, 1.869, 10.033], [9.885, 4.448, 10.805], [3.229, 7.18, 5.389], [1.272, 0.677, 5.128], [8.966, 1.594, 14.936], [6.574, 6.097, 13.597], [6.15, 8.687, 9.215], [4.536, 5.855, 21.677], [9.46, 5.972, 21.723], [9.722, 2.352, 21.693], [11.019, 5.887, 25.275], [2.962, 5.893, 25.314], [8.53, 4.145, 23.506], [6.506, 0.735, 18.011], [1.814, 0.638, 24.895], [8.77, 7.813, 20.017], [11.056, 4.137, 23.318], [2.963, 9.387, 25.314], [8.1, 9.106, 14.308], [5.763, 5.899, 25.256], [3.222, 2.179, 19.636], [4.394, 9.392, 23.78], [10.787, 4.217, 21.07], [7.524, 6.938, 21.291], [4.544, 9.558, 21.696], [5.765, 2.398, 25.258], [2.487, 2.302, 17.943], [11.056, 7.639, 23.318], [5.804, 7.644, 23.297], [4.326, 3.913, 19.552], [7.008, 2.733, 18.462], [9.647, 5.895, 23.802], [2.311, 10.752, 20.226], [9.646, 2.395, 23.802], [1.814, 7.64, 24.896], [8.532, 7.647, 23.506], [7.055, 0.647, 24.89], [5.763, 9.396, 25.254], [10.639, 7.58, 20.903], [1.815, 4.139, 24.897], [3.276, 0.639, 23.496], [5.804, 4.142, 23.301], [9.827, 9.36, 16.806], [10.008, 0.673, 19.688], [7.36, 9.35, 17.633], [7.056, 4.146, 24.889], [9.68, 3.776, 19.474], [10.248, 9.425, 21.737], [8.203, 5.897, 25.319], [4.468, 2.265, 21.66], [3.278, 4.142, 23.499], [11.019, 9.395, 25.274], [11.195, 0.783, 21.227], [6.934, 2.471, 21.158], [2.965, 2.388, 25.314], [4.88, 0.856, 19.298], [7.056, 7.647, 24.886], [1.639, 2.743, 20.86], [3.412, 7.842, 19.231], [4.306, 7.727, 20.904], [8.284, 10.251, 15.787], [6.376, 0.669, 16.058], [4.395, 2.392, 23.782], [8.206, 2.398, 25.324], [8.528, 0.648, 23.508], [5.538, 4.066, 21.068], [8.203, 9.398, 25.32], [4.394, 5.894, 23.782], [5.781, 0.71, 21.158], [3.275, 7.642, 23.495], [9.646, 9.398, 23.8], [11.018, 8.551, 19.194], [1.266, 5.91, 20.605], [8.604, 1.07, 17.767], [5.803, 0.645, 23.301], [11.023, 2.389, 25.27], [11.054, 0.635, 23.315], [9.17, 9.566, 18.661], [8.508, 2.152, 19.882], [7.658, 1.771, 12.634], [4.775, 9.081, 14.257], [2.296, 9.576, 18.307], [7.052, 5.265, 20.532], [10.017, 6.941, 14.313], [7.393, 10.716, 19.991], [2.13, 5.267, 17.858], [8.538, 3.282, 16.886], [1.851, 2.941, 14.029], [4.083, 2.593, 15.662], [8.688, 9.664, 11.473], [10.058, 2.387, 12.56], [6.188, 6.513, 17.705]]}, "run_times": ["melt and quench of 2 cells with the learned potential PET-MAD, 64 runs (157 atoms): 2,016 to 4,639 s each on 4 vCPUs (AMD EPYC, Intel Xeon).", "r²SCAN relaxation, 127 runs (157 atoms): 111 to 1,214 s each on 16 vCPUs (AMD EPYC, Intel Xeon).", "HSE06 single point, 4 runs (157 atoms): 427 to 659 s each on 16 vCPUs (AMD EPYC)."]}